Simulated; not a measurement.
{"formula": "RaLaCuS3", "space_group": "Cmcm", "property": "refractive index and optical absorption", "method": {"name": "r²SCAN+rVV10 by independent particles, moved to HSE06's gap, without excitons, local fields, phonons or spin–orbit coupling", "program": "dft", "known_error": "In our tests on 54 crystals with direct gaps over 1.2 eV, it missed the refractive index measured below the gap by 3% on average, while Abbe numbers were about a quarter too high, and absorption near the edge was often only half the measured."}, "notes": ["r²SCAN+rVV10 misplaces the f levels of La, so the transitions from or to them are unreliable.", "The onsets share the error of HSE06's gap. In our tests on 80 compounds of Cu or Ag, HSE06 missed the measured gap by 0.35 eV on average, and was usually too narrow.", "Coordinates of k are in the reciprocal axes of the conventional cell.", "The remaining notes are on the crystal's structure and ground state.", "Nearly all the compounds of Ra from which the hull is built are copies of like elements' compounds, so a missing competing phase is likelier than usual.", "r²SCAN+rVV10 puts Cu's and Ag's filled d levels too high, so such a compound's gap is typically 0.6 to 1.1 eV too narrow, and can close."], "values": {"refractive_index_at_long_wavelengths": 2.38, "electronic_permittivity": 5.67, "refractive_index_at_589_nm": 2.52, "refractive_index_at_589_nm_by_polarisation": {"along a": 2.55, "along b": 2.44, "along c": 2.55}, "birefringence_at_long_wavelengths": 0.091, "birefringence_at_589_nm": 0.106, "abbe_number": null, "onset_of_direct_absorption_at_1_per_μm_eV": 2.88, "onset_above_band_gap_eV": 0.54, "onset_of_direct_absorption_at_10_per_μm_eV": 3.88, "direct_absorption_at_589_nm_per_μm": 0, "efficiency_of_an_ideal_solar_cell_0.5_μm_thick_by_direct_absorption_percent": 5.1}, "structure": {"cell": {"a": 4.17, "b": 13.728, "c": 10.754}, "sites": [["Ra", "4c", 0, 0.2579, 0.25], ["La", "4a", 0, 0, 0], ["Cu", "4c", 0, 0.5354, 0.25], ["S", "4c", 0, 0.9382, 0.25], ["S", "8f", 0, 0.3662, 0.5727]], "relaxed_in": "r²SCAN+rVV10", "starting_structure": "a guess, made by putting other elements into another crystal's structure, with its cell estimated from like compounds, by learned potentials and a fit to DFT's volumes"}, "ground_state": {"method": "r²SCAN+rVV10", "program": "dft", "energy_above_hull_meV_per_atom": 0, "magnetic_order": "none"}, "notes_on_the_results": {"notes": ["Every transition is moved up by 0.79 eV, which makes the least direct gap 2.58 eV, as in HSE06. The band gap in HSE06 is 2.34 eV, and without phonons nothing is absorbed between the two.", "The transition across r²SCAN+rVV10's least direct gap, at the zone-boundary point k = (0, 1, 0), is weak: its Kane energy 2|p|²/m is 0.02 eV, as a mean over polarisations (0.07 along a, 0.00 along b and 0.00 along c). The first transition at that point whose mean Kane energy is 1 eV or more lies 1.14 eV higher.", "Direct absorption that is under 1 per μm, but can still matter in a thick piece, begins at the least direct gap of 2.58 eV.", "Some polarisation reaches 1 per μm at 2.75 eV, and at 3.23 eV all of them do, a spread of 0.48 eV. By axis, it is first reached at 3.08 eV along a, 2.75 eV along b and 3.23 eV along c.", "Up to 10 eV, the mean ε₂, smoothed by 0.1 eV, has peaks of 7.9 at 4.4 eV, 7.7 at 7.0 eV and 7.5 at 8.3 eV.", "The mean index rises by 0.1206 from 656 to 486 nm, for an Abbe number of 12.6, which doesn't count, since the crystal absorbs at or near those wavelengths.", "Sunlight (AM1.5G) offers 8.3 mA/cm² above the band gap of 2.34 eV, of which a film 500 nm thick on a mirror, with no reflection at its front, absorbs 2.8 by direct transitions. With only the radiative loss of a perfect absorber with that gap, a film's efficiency would be 5.1%."]}, "run_times": {"this_property": ["HSE06 single point with band energies (12 atoms, 48 k-points, bands at 1 k-point): 69 s on 32 vCPUs (Intel Xeon).", "r²SCAN+rVV10 single point with independent-particle optics, 2 runs (12 atoms, 81 k-points): 29 s (1 k-point for the optics, 56 empty bands) and 5.3 min (90 empty bands, k·p interpolation between the k-points) on 4 vCPUs (AMD EPYC).", "Together these used 60 vCPU-minutes."]}}